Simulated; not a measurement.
{"formula": "TiS2", "space_group": "P-3m1", "property": "point defect", "of": {"defect": "O on S's site"}, "method": {"name": "HSE06 supercell at one k-point, with the atoms held where r²SCAN+rVV10 left them after a search in PBEsol, and corrected for its size", "program": "VASP 6.6.1, with our DFT code for the band gap and the permittivities, and pydefect 0.10.1 for the correction", "known_error": "This sort of defect wasn't checked systematically, but donors' levels deeper than 0.1 eV were 0.3 eV from measured ones on average, and anion vacancies' 0.5 eV."}, "notes": ["Charges from +2 to −2 were calculated, in a supercell of 54 atoms whose images lie 10.2 Å apart. There, at one mean-value k-point, away from Γ, VASP relaxed 14 defect structures with PBEsol, and then, with r²SCAN+rVV10, the best at each charge that the defect held. A relaxation stops, often at its first step in the second functional, once it is predicted to gain under 4 meV more in the first or 8 meV in the second, and that gain is counted. One that runs out of steps may have up to 50 meV left. The size correction (after Kumagai and Oba) uses a static permittivity of 9 to 163 by axis.", "VASP then ran HSE06 on one of the defect's structures and on the perfect cell, with the atoms held. Those are the states that were stable in r²SCAN or might become so, and the hybrid hasn't tested any other charge. The valence-band top is the perfect cell's highest level, moved by r²SCAN's step from its k-point to the true top, and the gap of 0.6 eV is HSE06's by our DFT code.", "An electron that might trap itself beside it wasn't sought. Only the nearest neighbours are listed, so longer bonds may be left out."], "caution": "The crystal's structure or ground state is in some doubt; see the notes after the results.", "structure": {"cell": {"a": 3.411, "c": 5.74}, "sites": [["Ti", "1a", 0, 0, 0], ["S", "2d", "1/3", "2/3", 0.2448]], "relaxed_in": "r²SCAN+rVV10", "starting_structure": "a measured one from the Crystallography Open Database"}, "values": {"host_band_gap_eV": 0.62, "stable_charges": [0], "transition_levels": []}, "ground_state": {"method": "r²SCAN+rVV10", "program": "our DFT code", "energy_above_hull_meV_per_atom": 0, "magnetic_order": "none"}, "notes_on_the_results": {"notes": ["The defect is neutral at every Fermi level, with no level found in the gap. No positive state was found to be stable in the gap. No negative state was found to be stable in the gap.", "Counting from the valence-band top, the study from r²SCAN+rVV10's energies, in the same gap, has no level in the gap.", "At a charge of 0, it has 3 Ti at 1.97 Å, where S had 3 Ti at 2.42 Å, and lies 0.7 Å off the site.", "The remaining notes are on the crystal's structure and ground state.", "In r²SCAN+rVV10, a gap as narrow as this crystal's is often half the real one, or less."]}, "run_times": {"this_property": ["Our DFT code, r²SCAN single point, 2 runs (3 atoms): 4 s (196 k-points) and 5 s (847 k-points) on 4 vCPUs (AMD EPYC).", "Our DFT code, r²SCAN single point with band energies, 4 runs (3 atoms): from 4 s (450 k-points, bands at 6 k-points) to 6 s (450 k-points, bands at 232 k-points) on 4 vCPUs (AMD EPYC), summing to 20 s.", "Our DFT code, HSE06 single point with band energies (3 atoms, 288 k-points, bands at 3 k-points): 19 s on 16 vCPUs (AMD EPYC).", "Our DFT code, HSE06 single point (3 atoms, 288 k-points): 8 s on 16 vCPUs (AMD EPYC).", "Our DFT code, r²SCAN DFPT Γ-point phonons, permittivity and Born charges with their ground state (3 atoms, 847 k-points, 1,372-point k-mesh for the density and further k-points of its own for the field's response): 27 s on 16 vCPUs (AMD EPYC).", "pydefect, finite-size charge corrections, 13 runs: 2 to 3 s each on 4 vCPUs (AMD EPYC), summing to 37 s.", "Its runs, timed or not, include those on the perfect crystal, and the semilocal search for the defect's structures."]}}